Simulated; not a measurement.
{"property": "core-level binding energies and their shifts (XPS)", "surface": "bare Ir(111)", "species": "ZnEt2 (diethylzinc), after a reaction on the surface. It is split into C2H5Zn (bonded to the surface's Ir) and C2H5 (bonded to the surface's Ir). Within the adsorbate 1 Zn–C bond opened.", "structure_from": "r²SCAN+rVV10 in our DFT code relaxed it, after a search with a learned potential. That search was for the whole adsorbate and met this product on the way, so other products may lie lower, and the barrier to it wasn't calculated. In that functional it lies at -2.87 eV from the clean slab and the free adsorbate.", "series": ["Core levels of the products of the adsorption of ZnEt2 on the close-packed faces of bare metals, changing the metal"], "slab": "The slab was cut from the bulk crystal, with 4 atomic layers. The lowest 2 are held at the bulk's places. Here its cell has 64 Ir, Zn, 4 C and 10 H in all, on 1.02 nm², which makes 0.98 of the added species per nm².", "definition": "A binding energy is the energy that takes one electron out of that atom's core shell, with the other electrons relaxed and the nuclei held, as in the main line of an X-ray photoelectron spectrum (XPS). It counts from the Fermi level. For a shift from a gas, the clean face's work function is added. A shift is this line less the other, so that a positive one is a higher binding energy. Its initial-state part is the change in the depth of the shell's Kohn–Sham level without a hole, and its final-state part is the rest, which is negative where the hole is better screened. Satellites, multiplets and vibrations are left out.", "method": "Plane-wave PAW DFT in VASP 6.6.1, in r²SCAN, RPBE and PBEsol, all on that one structure, with a cutoff of 450 eV, real-space projectors, Gaussian smearing of 0.15 eV, a shifted 3×3 mesh, and the Coulomb kernel cut off across the vacuum. The PAW files are Ir, Zn, C and H. Each energy is the difference of two self-consistent total energies, with and without the hole (ΔSCF). The hole is spherical and has no spin, and the rest of the core is frozen. The runs have no spin. The electron goes to the Fermi level. Our own classical correction, for a charge and its mirror image with the calculated dipole, takes out the repulsion of the hole's periodic images. Charges are Bader's, from critic2, and count the hole's own. They're only a rough guide to a shift, since a hole makes its atom's basin swell, and the border between two atoms of one element moves easily. So a species' gain of Bader electrons overstates what the hole draws from the slab, most of all where its atom is bonded to the surface. A bond here is a distance within about 0.4 Å of the sum of two covalent radii.", "scale": "The calculation gives only differences, so each functional is made to match one measured line of each element, which no shift depends on: Zn 2p3/2 at 1021.8 eV from the Fermi level in zinc (as given by the X-Ray Data Booklet); C 1s at 290.84 eV in CH4 gas (as given by Wang and Chong, 2025); Ir 4f7/2 at 60.8 eV from the Fermi level in iridium (as given by the X-Ray Data Booklet).", "known_errors": "Our lab check was on faces of metals, clean and with atoms or small molecules. r²SCAN missed 19 measured shifts of the substrate's own top atoms by 0.07 eV on average, or 20% of their mean size (RPBE by 0.06 eV and PBEsol by 0.06 eV), and by 0.1 at most, and had the right sign in 15 of the 15 of 0.2 eV or more. It missed 34 binding energies by 0.20 eV on average, or 0.05% (RPBE by 0.26 eV and PBEsol by 0.27 eV), and by 0.7 at most. In a change of those from one species or surface to another it missed by 0.29 eV, or 23% of the changes' mean size. That met our own marks. It had no case like this one, with such a species on this sort of substrate, so these values' errors may be larger. The scale of Zn is set in a metallic crystal, and carries over to other materials less well. On such scales r²SCAN's binding energies of gases were off from measurements by -0.1 to +0.1 eV for Sn, -1.2 to -0.3 eV for Ti, -1.1 to -0.3 eV for Cr, +0.3 to +0.4 eV for Fe and +0.2 to +0.9 eV for Co (at most 0.3%), and no other element was tested. A distance between such a line and another element's has that error too, and shifts between like compounds should be surer. On the molecules by which we chose the PAW files, r²SCAN's shifts differed on average from those of all-electron PySCF, whose whole core relaxes, by 0.14 eV for Zn (6%; 3 molecules; 0.29 eV in the final-state part alone) and 0.05 eV for C (1%; 10 molecules; 0.03 eV in the final-state part alone). No all-electron calculation has tested the frozen core of Ir. In tests on Al, Cu or Ru, a line moved by 0.02 eV on average and 0.07 at most with the holes twice as far apart, at the same coverage (6 holes, in PBEsol); by 0.01 eV on average and 0.02 at most with a finer k-mesh (6 holes, in PBEsol); by 0.04 eV on average and 0.14 at most with a cutoff of 600 eV and exact projectors (6 holes, in r²SCAN). At the top of a tall species the holes' distance moved one by 0.11 eV. No thicker slab of a metal was tested. No shift of a surface species from a free molecule was checked against measurements, and such a one also has the error of the face's vacuum level. The lines are for this coverage, and include the field of the species in the other cells. In three PBEsol tests outside metals, a quarter of the coverage moved a line by 0.14 to 0.37 eV, or 14 to 27% of the species' change to the vacuum level. A line also depends on its structure: bonds 0.02 Å shorter moved one molecule's Hf 4f by 0.22 eV.", "substrate": {"about": "Its own lines are of a hole in a supercell of 64 atoms of the bulk crystal, at the slab's calculated lattice. The scales' crystals have lattices of their own, so even a pure metal's line can differ a little from the one that sets its scale.", "binding_energy_eV": {"Ir 4f7/2": {"r²SCAN": 60.81, "RPBE": 60.81, "PBEsol": 60.81}}, "clean_face's_work_function_eV": {"r²SCAN": 5.56, "RPBE": 5.35, "PBEsol": 5.64}, "work_function_with_the_species_in_r²SCAN_eV": 5.08}, "lines": [{"line": "Zn 2p3/2", "atom": "Zn1", "which_is": "Zn in C2H5Zn, bonded to C, and to 3 Ir of the surface", "atoms_like_it_with_itself": 1, "bond_lengths_ang": {"C": [1.95], "surface Ir": [2.58, 2.63, 2.64]}, "height_over_the_clean_face's_outermost_heavy_atom_ang": 2.1, "binding_energy_eV": {"r²SCAN": 1020.73, "RPBE": 1020.78, "PBEsol": 1020.77}, "shifts": [{"from": "free ZnEt2's Zn bonded to 2 C", "eV": {"r²SCAN": -2.13, "RPBE": -2.14, "PBEsol": -1.95}, "initial-state_part_in_r²SCAN_eV": 0.89, "final-state_part_in_r²SCAN_eV": -3.02}], "in_r²SCAN": {"bader_charge_without_and_with_the_hole_e": [0.62, 1.0], "species'_gain_of_bader_electrons_with_the_hole": 0.67, "correction_for_the_hole's_images_already_included_eV": -0.01}}, {"line": "C 1s", "atom": "C2", "which_is": "C in C2H5, bonded to 2 H and C, and to Ir of the surface", "atoms_like_it_with_itself": 1, "bond_lengths_ang": {"H": [1.09, 1.09], "C": [1.51], "surface Ir": [2.13]}, "height_over_the_clean_face's_outermost_heavy_atom_ang": 2.3, "binding_energy_eV": {"r²SCAN": 282.85, "RPBE": 282.96, "PBEsol": 283.0}, "shifts": [{"from": "free ZnEt2's C bonded to 2 H, C and Zn", "eV": {"r²SCAN": -1.05, "RPBE": -1.13, "PBEsol": -0.97}, "initial-state_part_in_r²SCAN_eV": 1.7, "final-state_part_in_r²SCAN_eV": -2.75}], "in_r²SCAN": {"bader_charge_without_and_with_the_hole_e": [-0.12, -1.05], "species'_gain_of_bader_electrons_with_the_hole": 0.75, "correction_for_the_hole's_images_already_included_eV": -0.02}}, {"line": "C 1s", "atom": "C3", "which_is": "C in C2H5Zn, bonded to 2 H, C and Zn", "atoms_like_it_with_itself": 1, "bond_lengths_ang": {"H": [1.09, 1.09], "C": [1.53], "Zn": [1.95]}, "height_over_the_clean_face's_outermost_heavy_atom_ang": 3.9, "binding_energy_eV": {"r²SCAN": 282.72, "RPBE": 282.88, "PBEsol": 282.91}, "shifts": [{"from": "free ZnEt2's C bonded to 2 H, C and Zn", "eV": {"r²SCAN": -1.17, "RPBE": -1.2, "PBEsol": -1.06}, "initial-state_part_in_r²SCAN_eV": 1.0, "final-state_part_in_r²SCAN_eV": -2.17}], "in_r²SCAN": {"bader_charge_without_and_with_the_hole_e": [-0.27, -1.12], "species'_gain_of_bader_electrons_with_the_hole": 0.61, "correction_for_the_hole's_images_already_included_eV": -0.17}}, {"line": "C 1s", "atom": "C4", "which_is": "C in C2H5, bonded to 3 H and C", "atoms_like_it_with_itself": 1, "bond_lengths_ang": {"H": [1.1, 1.1, 1.1], "C": [1.51]}, "height_over_the_clean_face's_outermost_heavy_atom_ang": 2.9, "binding_energy_eV": {"r²SCAN": 283.45, "RPBE": 283.53, "PBEsol": 283.46}, "shifts": [{"from": "free ZnEt2's C bonded to 3 H and C", "eV": {"r²SCAN": -1.35, "RPBE": -1.45, "PBEsol": -1.3}, "initial-state_part_in_r²SCAN_eV": 1.0, "final-state_part_in_r²SCAN_eV": -2.35}], "in_r²SCAN": {"bader_charge_without_and_with_the_hole_e": [-0.03, -1.12], "species'_gain_of_bader_electrons_with_the_hole": 0.51, "correction_for_the_hole's_images_already_included_eV": -0.05}}, {"line": "C 1s", "atom": "C5", "which_is": "C in C2H5Zn, bonded to 3 H and C", "atoms_like_it_with_itself": 1, "bond_lengths_ang": {"H": [1.09, 1.09, 1.1], "C": [1.53]}, "height_over_the_clean_face's_outermost_heavy_atom_ang": 3.9, "binding_energy_eV": {"r²SCAN": 283.69, "RPBE": 283.82, "PBEsol": 283.73}, "shifts": [{"from": "free ZnEt2's C bonded to 3 H and C", "eV": {"r²SCAN": -1.11, "RPBE": -1.16, "PBEsol": -1.03}, "initial-state_part_in_r²SCAN_eV": 0.68, "final-state_part_in_r²SCAN_eV": -1.79}], "in_r²SCAN": {"bader_charge_without_and_with_the_hole_e": [0.06, -1.08], "species'_gain_of_bader_electrons_with_the_hole": 0.48, "correction_for_the_hole's_images_already_included_eV": -0.2}}, {"line": "Ir 4f7/2", "atom": "Ir6", "which_is": "surface Ir bonded to 9 Ir, and to C of the species", "atoms_like_it_with_itself": 1, "bond_lengths_ang": {"Ir": "2.71 to 2.78", "species C": [2.13]}, "height_over_the_clean_face's_outermost_heavy_atom_ang": 0.1, "binding_energy_eV": {"r²SCAN": 60.48, "RPBE": 60.49, "PBEsol": 60.49}, "shifts": [{"from": "the substrate's own line", "eV": {"r²SCAN": -0.33, "RPBE": -0.32, "PBEsol": -0.32}, "initial-state_part_in_r²SCAN_eV": -0.45, "final-state_part_in_r²SCAN_eV": 0.12}], "in_r²SCAN": {"bader_charge_without_and_with_the_hole_e": [0.07, -0.12], "correction_for_the_hole's_images_already_included_eV": 0.0}}, {"line": "Ir 4f7/2", "atom": "Ir7", "which_is": "surface Ir bonded to 9 Ir, and to Zn of the species", "atoms_like_it_with_itself": 3, "bond_lengths_ang": {"Ir": "2.69 to 2.75", "species Zn": [2.58]}, "height_over_the_clean_face's_outermost_heavy_atom_ang": 0.0, "binding_energy_eV": {"r²SCAN": 60.32, "RPBE": 60.33, "PBEsol": 60.34}, "shifts": [{"from": "the substrate's own line", "eV": {"r²SCAN": -0.48, "RPBE": -0.48, "PBEsol": -0.46}, "initial-state_part_in_r²SCAN_eV": -0.53, "final-state_part_in_r²SCAN_eV": 0.05}], "in_r²SCAN": {"bader_charge_without_and_with_the_hole_e": [-0.19, -0.33], "correction_for_the_hole's_images_already_included_eV": 0.0}}], "agreement_of_the_functionals": {"shifts_whose_sign_they_agree_on": 7, "shifts_whose_sign_they_disagree_on": 0, "their_mean_span": "0.11 eV, or 10% of the shifts' mean size"}, "clean_face's_top_atoms'_binding_energies_in_r²SCAN_eV": ["Ir bonded to 9 Ir, 0.0 Å deep: 60.34", "Ir bonded to 12 Ir, 2.2 Å deep: 60.96"], "structure": {"about": "In Å, with z along the outward normal. The atoms with lines are numbered, and the rest of the species and the slab's nearest atoms follow.", "cell_ang": [[10.844, 0.0, 0.0], [-5.422, 9.391, 0.0], [0.0, 0.0, 22.0]], "atoms": ["Zn1 0.00 0.00 0.00", "C2 2.77 3.13 0.16", "C3 0.64 -0.15 1.84", "C4 2.79 4.49 0.82", "C5 2.09 -0.60 1.84", "Ir6 2.76 3.12 -1.96", "Ir7 -1.33 0.77 -2.07", "H 2.48 -0.70 2.86", "H 2.22 -1.57 1.35", "H 2.74 0.10 1.32", "H 0.52 0.83 2.32", "H -0.01 -0.85 2.36", "H 2.80 4.38 1.91", "H 3.67 5.07 0.53", "H 1.90 5.09 0.55", "H 1.88 2.56 0.46", "H 3.65 2.54 0.46", "Ir 0.05 -1.61 -2.08", "Ir 1.41 0.77 -2.10", "Ir -2.67 1.55 -4.28", "Ir -4.02 0.76 -2.10", "Ir -1.31 -0.80 -4.27", "Ir 0.05 1.54 -4.27", "Ir 4.12 5.47 -2.10", "Ir -2.67 3.12 -2.10", "Ir -2.68 -1.58 -2.10", "Ir 0.03 3.12 -2.10", "Ir 5.48 3.11 -2.10", "Ir 1.39 5.47 -2.10", "Ir 4.12 0.76 -2.10", "Ir 1.41 3.88 -4.25", "Ir 4.10 3.89 -4.25", "Ir 2.75 1.56 -4.26", "Ir 2.76 -1.59 -2.09"]}, "run_times": ["the ground state of a slab in VASP, in PBEsol and then RPBE and then r²SCAN (79 atoms): 1,650 s on 16 vCPUs (Intel Xeon).", "a core hole of a slab in VASP, in PBEsol and then RPBE and then r²SCAN, 7 runs (79 atoms): 1,517 to 2,393 s each on 16 vCPUs (AMD EPYC, Intel Xeon)."]}